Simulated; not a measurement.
{"formula": "IrPt7", "space_group": "Fm-3m", "property": "optical response and colour of a metal", "method": {"name": "r²SCAN", "program": "dft", "known_error": "In our tests on 21 metals, its reflectance near 633 nm missed the measured one by 4 percentage points in the median, but by 19 to 28 in copper, TiN and AuAl₂, and in an earlier test by 38 in VN."}, "notes": ["The spectrum is that of independent particles, without local fields or spin–orbit coupling. The free electrons' damping isn't calculated, but taken as 0.1 eV. The transitions between bands are smeared by 0.1 eV, and their lifetimes, which would smooth peaks and dips, are left out.", "A reflectance is a flat surface's at normal incidence, and the colour is that of its mirror reflection in daylight. They and ε are means over polarisations. The film is free-standing and has that mean ε, and the sunlight is AM1.5G. The sphere is far smaller than the wavelength, and a value for a range is a mean over photon energy.", "The lowest plasmon is taken as the first energy at which ε₁ rises through zero with an ε₂ under 2, or under 5 if that zero is sharp."], "structure": {"cell": {"a": 7.854}, "sites": [["Ir", "4a", 0, 0, 0], ["Pt", "4b", 0.5, 0.5, 0.5], ["Pt", "24d", 0, 0.25, 0.25]], "relaxed_in": "r²SCAN", "starting_structure": "a calculated one from the Alexandria database"}, "values": {"unscreened_plasma_energy_of_free_electrons_eV": 7.19, "lowest_plasmon_eV": null, "interband_onset_eV": null, "reflectance_percent": {"450 nm": 74, "550 nm": 78, "633 nm": 79, "650 nm": 80}, "permittivity_at_633_nm": {"ε1": -26, "ε2": 23}, "interband_ε2": {"0.5 eV": 149, "0.75 eV": 69, "1 eV": 46, "1.25 eV": 37, "1.5 eV": 31, "2 eV": 22, "3 eV": 11, "5 eV": 4.3}, "plasmonic_quality_−ε1/ε2_at_633_nm": 1.1, "colour_CIELAB": {"L*": 91, "a*": -1, "b*": 3, "C*": 3}, "sunlight_absorbed_by_an_opaque_piece_percent": 18, "daylight_through_a_10_nm_film_percent": 16, "absorption_of_a_small_sphere_in_water_um2_per_um3": {"400 to 700 nm": 9.9, "700 to 1350 nm": 1.8}, "mean_interband_ε2_from_800_to_2500_nm": 56}, "ground_state": {"method": "r²SCAN", "program": "dft", "energy_above_hull_meV_per_atom": 45, "magnetic_order": "none"}, "notes_on_the_results": {"notes": ["The mean ε₁ first rises through zero at 6.42 eV, but with an ε₂ of 2.9 that is too damped to count as a plasmon. With such a loss a zero counts only if its width is under a fifth of its energy, and this one's width is 1.88 eV. The mean ε has no plasmon up to 24 eV.", "The mean ε₂ of the transitions between bands is already over 1 at 0.3 eV, the lowest energy that is looked at, so no onset is given.", "The absorption of a small sphere of it in water has no strong, clear peak between 0.5 and 5 eV, but rises to 125 μm² per μm³ by 5 eV. The sphere's plasmon needs ε₁ near −3.5 and a small ε₂."]}, "run_times": {"this_property": ["r²SCAN single point with independent-particle optics (8 atoms, 8×8×8 k-mesh, 151 bands, k·p interpolation between the k-points): 68 s on 4 vCPUs (AMD EPYC)."]}}